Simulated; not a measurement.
{"material": "amorphous Al₅₀Si₅₀ oxynitride with 19% N", "nominal_atomic_percent": {"Al": 19.24, "N": 11.69, "O": 49.82, "Si": 19.24}, "how_its_cells_were_made": "The learned potential PET-MAD-S 1.6 cooled 6 melts of about 103 atoms (starting temperature 3900 to 4300 K) at 85 to 94 K/ps, with its pressure corrected to DFT's, to 45% of their starting temperature, and then to 300 K in a few ps. VASP, in r²SCAN+rVV10 without spin, then relaxed each glass's atoms and volume at 0 K. Springs kept the hot anions from pairing. So fast a quench leaves more disorder than a real glass has, and the composition may really crystallise or unmix.", "cell": "Number 3 of 6. One cell's values scatter about the glass's.", "atoms_in_the_cell": {"Al": 20, "N": 12, "O": 52, "Si": 20}, "structure": {"method": "A learned potential's quench, last relaxed in r²SCAN+rVV10 by our DFT code.", "cubic_cell_side_angstrom": 10.813, "positions_angstrom": {"Al": [[0.73, 6.34, 2.73], [1.95, 1.41, 8.2], [4.96, 2.77, 0.57], [1.65, 2.7, 0.19], [10.27, 0.87, 9.37], [3.83, 9.72, 8.37], [2.84, 0.16, 0.17], [3.47, 10.77, 5.4], [10.64, 2.56, 4.25], [4.47, 2.2, 6.4], [3.94, 8.41, 0.26], [0.58, 8.79, 6.57], [1.94, 6.4, 5.51], [6.69, 2.16, 8.61], [8.96, 6.27, 2.09], [3.91, 7.76, 6.79], [6.63, 6.64, 3.96], [5.77, 10.62, 1.62], [6.54, 4.3, 2.94], [1.87, 5.05, 8.72]], "N": [[6.9, 2.74, 3.99], [6.85, 1.74, 6.65], [6.51, 10.68, 3.3], [10.4, 5.42, 1.31], [6.97, 10.05, 0.32], [1.03, 6.64, 9.5], [1.72, 4.4, 10.45], [7.3, 5.88, 2.43], [5.73, 4.76, 6.96], [3.6, 3.7, 5.75], [9.97, 7.2, 3.34], [8.64, 9.08, 4.33]], "O": [[1.69, 6.79, 1.36], [5.57, 5.19, 4.26], [3.36, 2.02, 0.3], [0.26, 2.7, 1.24], [6.51, 0.1, 8.49], [7.9, 6.18, 7.8], [8.58, 0.99, 1.22], [4.47, 6.8, 0.65], [3.11, 0.28, 9.12], [2.34, 8.98, 10.52], [4.87, 2.61, 8.18], [2.99, 1.14, 6.67], [8.79, 10.71, 7.19], [6.49, 2.13, 10.52], [1.97, 3.18, 7.92], [8.78, 1.85, 9.54], [4.1, 9.6, 6.61], [0.77, 9.17, 8.28], [7.36, 3.77, 8.6], [9.31, 1.73, 5.38], [5.97, 8.21, 4.02], [9.06, 9.09, 1.61], [2.66, 10.46, 3.96], [0.18, 10.29, 5.76], [6.44, 6.29, 9.95], [2.07, 8.05, 6.02], [3.08, 8.08, 8.38], [0.44, 9.47, 3.05], [4.97, 9.14, 9.62], [3.8, 6.39, 5.67], [1.54, 5.7, 4.04], [9.76, 3.69, 3.28], [7.45, 8.5, 8.92], [0.86, 3.05, 5.5], [8.25, 4.03, 6.09], [4.23, 9.99, 1.06], [1.49, 5.27, 6.8], [7.89, 6.59, 5.17], [5.48, 4.31, 1.44], [6.65, 9.86, 5.92], [9.67, 10.26, 10.18], [1.07, 1.44, 9.86], [10.26, 7.54, 6.09], [5.51, 7.44, 7.56], [4.76, 1.21, 4.87], [0.09, 1.16, 7.68], [4.96, 4.27, 10.05], [1.75, 0.29, 1.49], [5.34, 1.63, 2.05], [3.56, 5.3, 8.3], [8.5, 3.52, 0.94], [0.49, 1.19, 3.56]], "Si": [[7.41, 4.72, 7.31], [5.89, 1.4, 3.63], [5.42, 5.57, 0.21], [1.98, 3.74, 6.36], [7.21, 0.11, 6.95], [9.99, 3.76, 1.67], [1.39, 0.0, 3.01], [9.17, 7.5, 4.95], [6.95, 9.45, 4.35], [10.06, 0.56, 6.41], [1.04, 5.83, 0.2], [8.11, 2.15, 0.18], [1.63, 8.18, 9.22], [9.77, 8.92, 3.05], [4.78, 4.29, 8.37], [7.78, 2.6, 5.48], [6.53, 9.62, 9.61], [4.67, 5.0, 5.64], [6.74, 7.08, 8.51], [8.64, 10.27, 0.59]]}}, "density": {"method": "The volume that VASP's r²SCAN+rVV10 gave after the learned potential's quench.", "known_error": "It was 4% from the measured density (root mean square) in 45 oxide glasses and dense films.", "g_per_cm3": 2.76}, "thermal_conductivity": {"method": "Calculated by the harmonic theory of Allen and Feldman, in r²SCAN+rVV10 without spin, by our plane-wave PAW DFT code. That relaxed the cell's atoms again at its volume, to 0.003 eV/Å, and found its force constants by perturbation theory, at 500 eV and Γ. They were interpolated to 4×4×4 wavevectors, with the long-ranged forces of the Born charges. A mode's diffusivity sums its couplings to the others by the heat flux, and we gave that sum's delta function a Gaussian's standard deviation of 1.5 meV, which is four spacings of the lower half of the modes. The modes have Bose–Einstein statistics, and the structure is frozen at every temperature. Anharmonicity, the long free paths of sound waves, any electrons' heat and a film's interfaces are left out.", "known_error": "It usually reads low, and it failed its check on films. For about 55 bulk oxide glasses at room temperature, it gave a median 0.8 of the measured value, and 0.65 to 1.1 for eight in ten. About a quarter of those were measured as diffusivities, which we multiplied by our own heat capacities. For 19 oxide and nitride films the median was 0.8 too, but that range was 0.5 to 1.6, and it predicted the changes between one laboratory's films no better than assuming none. In–Zn and In–Ga–Zn oxides read 0.45 to 0.75, and no oxide of Hf or Zr could be checked. Other temperatures are nearly unchecked, and the cold values can be much lower still, as Si₃N₄'s was at 100 K.", "at_300_k_w_per_m_k": 1.09, "along_x_y_and_z_at_300_k_w_per_m_k": [0.94, 1.15, 1.17], "by_temperature_w_per_m_k": {"100 K": 0.451, "150 K": 0.684, "200 K": 0.859, "250 K": 0.989, "300 K": 1.09, "400 K": 1.22, "500 K": 1.3, "600 K": 1.35}}, "dielectric_response": {"method": "Perturbation theory in r²SCAN+rVV10 by our DFT code, on a shifted 2×2×2 mesh, with the ions' part from the harmonic modes at Γ. One soft mode can dominate that part in a cell.", "known_error": "These weren't themselves checked against measurements. In 356 oxide cells both constants were a median 2% above those of a method in VASP, whose static constant erred by about 25% against measured oxides. That one was 1.6 to 1.8 times too high for five of nine films with much La or Zr, and only 0.4 to 0.6 of the four highest measured constants, those of Nb₂O₅, SrTa₂O₆, LaLuO₃ and a bismuth borate.", "electronic_dielectric_constant": 2.77, "static_dielectric_constant": 6.9, "mean_born_charges_e": {"Al": 2.74, "N": -2.08, "O": -1.77, "Si": 3.12}}, "run_times": ["r²SCAN+rVV10 relaxation, perturbation theory with a field and Allen–Feldman sums in our DFT code (104 atoms): 356 s on 16 vCPUs (AMD EPYC)."]}